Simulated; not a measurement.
{"formula": "Ag2CdI4", "space_group": "I-42m", "property": "infrared spectrum", "method": {"name": "r²SCAN+rVV10, from the harmonic vibrations at Γ and the Born charges, with the response to a field in r²SCAN", "program": "dft", "known_error": "In our tests of r²SCAN on 200 measured infrared and Raman lines of 41 crystals, half of the frequencies were within 1.6% and nine in ten within 7%, soft ones worst, but no intensity was compared with a measurement."}, "notes": ["By symmetry, the optical modes are 2A1 + 2B1, seen in Raman spectra alone; 3B2 + 5E, seen in both Raman and infrared spectra; and A2, seen in neither.", "Only a few kinds of bond are examined in naming a mode's motion, so it may also stretch others.", "The lines are at their harmonic, transverse frequencies. Stability away from Γ wasn't calculated. Intensities are areas, averaged over directions and for a mole of the formula as it's written. A relative one has the largest as 100, and is null where symmetry forbids the line. Brackets give the direction of the field that is absorbed. Only the main shares of the kinetic energy are given.", "The values leave out spin–orbit coupling.", "The remaining notes are on the crystal's structure and ground state.", "r²SCAN+rVV10 puts Cu's and Ag's filled d levels too high, so such a compound's gap is typically 1 to 2 eV too narrow, and can close.", "With spin–orbit coupling a gap in r²SCAN+rVV10 is usually too narrow, so it needn't be nearer the real one than the gap without."], "caution": "Some of these results are doubtful; see the notes after them.", "structure": {"cell": {"a": 6.386, "c": 12.574}, "sites": [["Ag", "4d", 0, 0.5, 0.25], ["Cd", "2a", 0, 0, 0], ["I", "8i", 0.2339, 0.2339, 0.384]], "relaxed_in": "r²SCAN+rVV10", "starting_structure": "a calculated one from the Materials Project"}, "values": {"infrared_active_lines": 8, "strongest_line_cm-1": 110, "its_intensity_km_per_mol": 89.6, "total_intensity_km_per_mol": 331, "highest_polar_longitudinal_frequency_cm-1": 153, "lines": [{"frequency_cm-1": 31, "symmetry": "E (⊥ c)", "relative_intensity": 3, "raman_active": true, "kinetic_energy": "I 53%, Ag 37%"}, {"frequency_cm-1": 34, "symmetry": "E (⊥ c)", "relative_intensity": 1, "raman_active": true, "kinetic_energy": "Ag 43%, I 40%, Cd 16%"}, {"frequency_cm-1": 35, "symmetry": "B1", "relative_intensity": null, "raman_active": true, "kinetic_energy": "Ag 66%, I 34%"}, {"frequency_cm-1": 49, "symmetry": "B2 (∥ c)", "relative_intensity": 7, "raman_active": true, "kinetic_energy": "I 59%, Cd 39%"}, {"frequency_cm-1": 81, "symmetry": "A1", "relative_intensity": null, "raman_active": true, "kinetic_energy": "I 100%"}, {"frequency_cm-1": 102, "symmetry": "B2 (∥ c)", "relative_intensity": 55, "raman_active": true, "kinetic_energy": "Ag 72%, I 28%", "motion": "stretches Ag–I"}, {"frequency_cm-1": 106, "symmetry": "E (⊥ c)", "relative_intensity": 38, "raman_active": true, "kinetic_energy": "Ag 50%, I 43%", "motion": "stretches Ag–I"}, {"frequency_cm-1": 106, "symmetry": "A2", "relative_intensity": null, "raman_active": false, "kinetic_energy": "I 100%", "motion": "stretches Ag–I"}, {"frequency_cm-1": 110, "symmetry": "E (⊥ c)", "relative_intensity": 100, "raman_active": true, "kinetic_energy": "I 56%, Ag 43%", "motion": "stretches Ag–I"}, {"frequency_cm-1": 120, "symmetry": "A1", "relative_intensity": null, "raman_active": true, "kinetic_energy": "I 100%"}, {"frequency_cm-1": 129, "symmetry": "B1", "relative_intensity": null, "raman_active": true, "kinetic_energy": "I 66%, Ag 34%", "motion": "stretches Ag–I"}, {"frequency_cm-1": 129, "symmetry": "B2 (∥ c)", "relative_intensity": 71, "raman_active": true, "kinetic_energy": "I 52%, Cd 47%", "motion": "stretches Cd–I"}, {"frequency_cm-1": 145, "symmetry": "E (⊥ c)", "relative_intensity": 95, "raman_active": true, "kinetic_energy": "Cd 53%, I 47%", "motion": "stretches Cd–I"}]}, "ground_state": {"method": "r²SCAN+rVV10", "program": "dft", "energy_above_hull_meV_per_atom": 21, "magnetic_order": "none"}, "notes_on_the_results": {"notes": ["The second strongest line, at 145 cm⁻¹, is 95% as strong as the strongest, so a small error could make them change places.", "The Born charges, as means over directions and each element's atoms, are 1.16 for Ag, 2.19 for Cd and −1.13 for I. A line's dipole needn't follow from the mean Born charges, since their principal values run from −1.59 to −0.62 for I."]}, "run_times": {"this_property": ["r²SCAN+rVV10 finite-difference Γ-point phonons with their ground state (7 atoms, 75 k-points): 33 s on 16 vCPUs (AMD EPYC).", "r²SCAN DFPT permittivity and Born charges with their ground state (7 atoms, 75 k-points, further k-points of its own for the field's response): 17 s on 16 vCPUs (AMD EPYC).", "Together these used 13 vCPU-minutes."]}}